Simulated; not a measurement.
{"fragment": "SiCl", "formula": "SiCl", "face": "Cu(111)", "about": "Part of a network of reactions for the thermal atomic layer deposition of Cu on itself. The slab was cut from the crystal at rev-vdW-DF2's lattice (a = 3.608 Å), and is 6.2 Å thick, with its lowest 50% of atoms held. In rev-vdW-DF2's tests of this slab with Cl, CO and an adatom, a finer k-mesh than the energies' moved an energy of adsorption by up to 0.02 eV (1.4%), a wider cell (where the site was the same) by 0.03 eV (2.2%), and more held layers by 0.04 eV (3.0%), where the percentages are of those energies' mean size.", "method": "Plane-wave PAW DFT. rev-vdW-DF2 made the structures and vibrations, from starts that learned potentials proposed, and r²SCAN+rVV10, optB88-vdW and RPBE are single points on those structures. optB88-vdW is close kin to rev-vdW-DF2, so their agreement shows little, and RPBE has no dispersion, so it binds large fragments too weakly. A star marks what is adsorbed. Each fragment is alone in its cell on a clean face, where a film that grows is crowded and rough. Energies are electronic, with no zero-point energy unless they say so. The slab is Cu64, with its lowest 32 atoms held, in a cell of 0.90 nm² by 22.5 Å, with a dipole correction. Its k-mesh is 2×2 shifted for structures and 4×4 shifted for energies, which are extrapolated from a Gaussian smearing of 0.2 eV. Each energy had a search for lower electronic states. rev-vdW-DF2's also tested for a magnet, and the other methods have spin only where it found one. Free molecules and solids were relaxed in rev-vdW-DF2 too, in cells and meshes of their own, and each method has one cutoff for them and the slab. Atoms count as bonded within 1.22 times the sum of their covalent radii plus 0.1 Å, and hollows of different stacking aren't told apart. Wavenumbers are with the slab held still, so by the reduced mass the stretch of a bond to one of its atoms is too low, by up to about half where that atom is much the lighter.", "search": "The learned potential PET-MAD relaxed 40 starts, which were made by docking it at random sites. It then tried 16 changes to the lowest. Another learned potential relaxed 48 more starts. DFT relaxed 4 of the proposed structures.", "known_errors": ["Against 9 binding energies of H, O and small molecules on Ru, Rh and Ir, derived from measurements, the mean absolute error was 0.33 eV (29% of the mean size) in rev-vdW-DF2, 0.49 (43%) in r²SCAN+rVV10, 0.33 (29%) in optB88-vdW and 0.29 (25%) in RPBE. In rev-vdW-DF2, all of them were too strong. RPBE's error is mostly that of NH₃ and two alkanes, which it binds too weakly or not at all. In rev-vdW-DF2, 7 differences between them of over 0.2 eV (0.61 on average) were 25% off, and 100% had the right sign. So rev-vdW-DF2 missed our pass mark (0.2 eV and 25%, with differences under 50% off and 85% right in sign). Trends between faces are barely tested. No measured case had a halogen, a precursor or a large ligand, or was on Mo or a compound.", "A random 75 early fragments were searched again, about three times as hard and from another seed. In rev-vdW-DF2 that found a state over 0.1 eV lower (3% of a mean formation energy) in 6 of them, by at most 0.8 eV. The larger ones among them had had about 50 to 65 starts on PET-MAD, where later ones have 112."], "first_starts_that_became_something_else_on_PET-MAD": {"Cl* + Si*": 20}, "formation_energy_eV": {"reaction": "SiH4(g) + HCl(g) → SiCl* + 2.5 H2(g)", "rev-vdW-DF2": -1.03, "r²SCAN+rVV10": -1.17, "optB88-vdW": -0.98, "RPBE": -0.54, "range": "0.63 eV, 68% of their mean size (0.19 eV without RPBE)", "signs": "agree"}, "in_rev-vdW-DF2": {"bonded": "Si to 3 Cu", "bonds_to_the_slab_Å": {"Si1–Cu(s)": [2.26, 2.26, 2.27]}, "own_bonds_Å": {"Si1–Cl2": 2.06}, "bader_charge_e": 0.23, "bader_charges_e": {"Si1": 0.94, "Cl2": -0.71}, "work_function_eV": {"clean": 5.02, "with_it": 5.07}, "d_band_centre_of_the_bonded_atoms_when_clean_eV": -2.44, "largest_move_of_a_slab_atom_Å": 0.09, "wavenumbers_cm-1": "44 45 174 182 192 570", "poses_and_their_eV_above_it_on_the_structures_mesh": [["Si to 3 Cu", 0.0], ["Si to 3 Cu", 0.03]], "structure_Å": "Si1 0.00 0.00 1.65; Cl2 0.00 0.00 3.71; Cu(s) -0.02 -1.55 0.00; Cu(s) -1.36 0.79 0.02; Cu(s) 1.33 0.80 0.01"}, "run_times": ["a search for a fragment's poses with the learned potential PET-MAD (66 atoms): 93 s on 16 vCPUs (AMD EPYC).", "relaxations with a learned potential, and not DFT (66 atoms): 7 s on one shared H100.", "rev-vdW-DF2 relaxation of a slab, 5 runs (64 to 66 atoms): 33 to 122 s each on 16 vCPUs (AMD EPYC, Intel Xeon).", "rev-vdW-DF2 single point on a slab, with a search for lower electronic states, 3 runs (64 to 66 atoms): 61 to 608 s each on 16 vCPUs (AMD EPYC, Intel Xeon).", "r²SCAN+rVV10 single point on a slab, with a search for lower electronic states, 2 runs (64 to 66 atoms): 156 to 342 s each on 16 vCPUs (AMD EPYC).", "optB88-vdW single point on a slab, with a search for lower electronic states, 2 runs (64 to 66 atoms): 51 to 82 s each on 16 vCPUs (AMD EPYC).", "RPBE single point on a slab, with a search for lower electronic states, 2 runs (64 to 66 atoms): 42 to 172 s each on 16 vCPUs (AMD EPYC, Intel Xeon).", "rev-vdW-DF2 force constants of an adsorbate by finite differences in the DFT code (66 atoms): 143 s on 16 vCPUs (AMD EPYC)."]}